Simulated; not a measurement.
{"formula": "YMgPd5As2", "space_group": "P4/mmm", "property": "relaxed structure and formation energy", "method": {"name": "r²SCAN", "program": "our DFT code", "known_error": "On compounds other than oxides and halides in our tests, it missed measured formation enthalpies by 0.06 eV per atom and volumes by 1.6% on average. Its competing phases and elements may have used any of our builds. Put on one zero, their energies agreed within 0.13 meV per atom in nine of ten, but about one magnetic run in fifty ended in another state."}, "notes": ["A learned potential took the relaxation's first steps, and DFT finished it. No distortion of lower symmetry was looked for, except any that an order of spins or orbitals brings, so the crystal may be unstable against one.", "The hull is built from a list of measured and predicted phases of these elements, in the same method. Most of those were relaxed by a learned potential and then loosely by DFT, which in a few left the potential's cell as it was.", "In our tests the cohesive energies of 22 transition metals missed by 0.4 eV per atom on average, and a compound carries its elements' errors in proportion.", "The states at the Fermi level are averaged over about 0.1 eV.", "A label such as Pd1 counts that element's sites, in the structure's order.", "Our list of phases has no other structure of this formula, so none was compared."], "structure": {"cell": {"a": 4.189, "c": 8.678}, "sites": [["Y", "1a", 0, 0, 0], ["Mg", "1b", 0, 0, 0.5], ["Pd", "1d", 0.5, 0.5, 0.5], ["Pd", "4i", 0, 0.5, 0.2851], ["As", "2h", 0.5, 0.5, 0.1401]], "relaxed_in": "r²SCAN", "before_relaxation": {"source": "a calculated one from the Alexandria database", "space_group": "P4/mmm", "cell": {"a": 4.205, "c": 8.83}, "sites": [["Y", "1a", 0, 0, 0], ["Mg", "1b", 0, 0, 0.5], ["Pd", "1d", 0.5, 0.5, 0.5], ["Pd", "4i", 0, 0.5, 0.285], ["As", "2h", 0.5, 0.5, 0.1398]]}}, "values": {"formation_energy_eV_per_atom": -0.757, "energy_above_hull_meV_per_atom": 56, "cohesive_energy_eV_per_atom": 4.32, "band_gap_eV": 0.0, "states_at_fermi_level_per_eV_per_atom": 0.26, "unenhanced_sommerfeld_coefficient_mJ_per_K2_per_mol_of_atoms": 0.6, "density_g_per_cm3": 8.67, "volume_Å3_per_atom": 16.92, "magnetic_order": "none", "dimensions_of_bonding": 3, "is_polar": false, "nearest_neighbours_Å": {"As–As": 2.43, "Pd–As": 2.44, "Mg–Pd": 2.8, "Pd–Pd": 2.8, "Y–As": 3.2}, "neighbours": {"Y": "8 As at 3.20 Å and 8 Pd at 3.24 Å", "Mg": "12 Pd (8 at 2.80 and 4 at 2.96 Å) [cuboctahedron]", "Pd1": "8 Pd at 2.80 Å, 4 Mg at 2.96 Å and 2 As at 3.12 Å", "Pd2": "2 As at 2.44 Å (118° apart), 2 Mg at 2.80 Å, 6 Pd (2 at 2.80 and 4 at 2.96 Å) and 2 Y at 3.24 Å", "As": "1 As at 2.43 Å, 5 Pd (4 at 2.44 and 1 at 3.12 Å) and 4 Y at 3.20 Å"}, "lowest_mixture_of_other_formulas": [{"formula": "MgPd5As", "space_group": "P4/mmm", "share_of_atoms": 0.778, "formation_energy_eV_per_atom": -0.526, "structure_is_by_analogy": true}, {"formula": "YAs", "space_group": "Fm-3m", "share_of_atoms": 0.222, "formation_energy_eV_per_atom": -1.816, "structure_is_from": "the Materials Project"}], "energy_above_that_mixture_meV_per_atom": 56}, "repeats": [{"of": "relaxation and ground state", "report": ["VASP relaxed YMgPd₅As₂ again in r²SCAN, from our DFT code's structure but with its own starting spins, with VASP's own PAW files and energies of the elements. Our DFT code's values are in brackets.", "It has space group P4/mmm, with a = 4.190 Å (4.189 Å), c = 8.671 Å (8.678 Å), and no atom shifted by more than 0.002 Å within the cell.", "Formation energy: −0.761 eV per atom (−0.757).", "Volume: 16.92 Å³ per atom (16.92).", "Gap: 0.00 eV (0.00)."], "run_times": {"this_calculation": ["The learned potential PET-OMat, finite-difference Hessian to precondition DFT's relaxation, 2 runs (9 atoms): 10 s each on 4 vCPUs (Intel Xeon)."]}}], "notes_on_the_results": {"notes": ["Through its 8 As, Y shares faces with 4 Y, and edges with 4 Y. That count leaves out Mg and Pd.", "The formation energy is relative to hcp Y (ferromagnetic in r²SCAN, unlike the real metal; the moments lower that metal by about 40 meV per Y atom), hcp Mg, fcc Pd (ferromagnetic in r²SCAN, unlike the real metal; the moments lower that metal by about 10 meV per Pd atom) and black As (not its usual form).", "No lower state came from starting with parallel spins."]}, "run_times": {"relaxation_and_ground_state": ["The learned potential PET-MAD, first guess at the structure, which DFT may not use (9 atoms): 15 s on 4 vCPUs (Intel Xeon).", "Our DFT code, r²SCAN single point, 5 runs (9 atoms): from 14 s (196 k-points, light settings) to 32 s (576 k-points) on 4 vCPUs (Intel Xeon), summing to 1.8 min.", "Our DFT code, r²SCAN relaxation (9 atoms, 294 k-points, 6 steps): 41 s on 4 vCPUs (Intel Xeon).", "Our DFT code, r²SCAN single point with band energies (9 atoms, 294 k-points, bands at 148 k-points): 18 s on 16 vCPUs (Intel Xeon).", "Together these used 16 vCPU-minutes."]}}